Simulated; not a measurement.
{"formula": "La2Al", "space_group": "Pnma", "property": "Bader charges", "method": {"name": "r²SCAN, with Bader's analysis of the density", "program": "our DFT code", "known_error": "In our tests on over 100 crystals, our DFT code's and VASP's mean charges of an element differed by 0.01 e in the median, and by about 0.3 e at most, in perchlorates, where our DFT code's match a calculation with all the electrons."}, "notes": ["Sites are numbered by element in the order of the structure's list, and are given only where an element's atoms differ by 0.05 e or more.", "A Bader charge is not an oxidation state: in a salt it's usually smaller, and in an alloy it also counts how the atoms share the space.", "Our own script averages the atoms' charges, and gives any maximum of the density on a bond between two like atoms of a non-metal or metalloid to those atoms.", "Electrons between the atoms, as in an electride, count as an atom's unless the density has a maximum there."], "values": {"mean_charges_e": {"La": 0.82, "Al": -1.64}, "charges_of_unlike_sites_e": {"La1": 0.75, "La2": 0.89}, "mean_basin_volumes_Å3": {"La": 28.4, "Al": 35.5}}, "structure": {"cell": {"a": 6.887, "b": 5.393, "c": 9.941}, "sites": [["La", "4c", 0.0037, 0.25, 0.1952], ["La", "4c", 0.2118, 0.25, 0.581], ["Al", "4c", 0.2242, 0.25, 0.9019]], "relaxed_in": "r²SCAN", "starting_structure": "a calculated one from the Alexandria database"}, "ground_state": {"method": "r²SCAN", "program": "our DFT code", "energy_above_hull_meV_per_atom": 16, "magnetic_order": "none"}, "notes_on_the_results": {"notes": ["The remaining notes are on the crystal's structure and ground state.", "An estimate puts this formula's other structure higher. It rests on a stored DFT result in our DFT code's r²SCAN+rVV10, shifted by a fit to the scale of our DFT code's r²SCAN. Only the shift depends on a structure that a learned potential relaxed."]}, "run_times": {"this_property": ["Our DFT code, r²SCAN single point with Bader charges (12 atoms, 240 k-points): 10 s on 16 vCPUs (AMD EPYC)."]}}